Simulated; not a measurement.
{"formula": "RbKRuF6", "space_group": "P312", "property": "Bader charges", "method": {"name": "r²SCAN, with Bader's analysis of the density", "program": "our DFT code", "known_error": "In our tests on over 100 crystals, our DFT code's and VASP's mean charges of an element differed by 0.01 e in the median, and by about 0.3 e at most, in perchlorates, where our DFT code's match a calculation with all the electrons."}, "notes": ["A Bader charge is not an oxidation state: in a salt it's usually smaller, and in an alloy it also counts how the atoms share the space.", "Our own script averages the atoms' charges, and gives any maximum of the density on a bond between two like atoms of a non-metal or metalloid to those atoms.", "The remaining notes are on the crystal's structure and ground state.", "r²SCAN can choose the wrong magnetic order, or give one to a crystal that really has none."], "caution": "The crystal's structure or ground state is in some doubt; see the notes after the results.", "structure": {"cell": {"a": 6.212, "c": 5.419}, "sites": [["Rb", "1a", 0, 0, 0], ["K", "1d", "1/3", "2/3", 0.5], ["Ru", "1f", "2/3", "1/3", 0.5], ["F", "6l", 0.4116, 0.0792, 0.7043]], "relaxed_in": "r²SCAN", "starting_structure": "a calculated one from the Alexandria database"}, "values": {"mean_charges_e": {"Rb": 0.94, "K": 0.91, "Ru": 2.2, "F": -0.68}, "mean_basin_volumes_Å3": {"Rb": 27.8, "K": 19.6, "Ru": 10.6, "F": 17.3}}, "ground_state": {"method": "r²SCAN", "program": "our DFT code", "energy_above_hull_meV_per_atom": 55, "magnetic_order": "ferromagnetic", "kind_of_order_is_decided_in_this_method": false}, "notes_on_the_results": {"notes": ["The basins leave out 11% of the cell, where the density is under 0.001 electrons per bohr³.", "The remaining notes are on the crystal's structure and ground state.", "The magnetic order is undecided, since the lowest states are too close to rank with confidence.", "A distortion to a lower symmetry strains the crystal by up to 0.6% and shifts atoms by up to 0.03 Å, which is averaged out in the structure that is given.", "Without a U, the gap in r²SCAN of a compound with moments on an open d shell can be several times too narrow.", "The ground state leaves out spin–orbit coupling, which is strong on Ru, and can change or remove the moments, and with them the order and any gap."]}, "run_times": {"this_property": ["Our DFT code, r²SCAN single point with Bader charges (9 atoms, 216 k-points, spin-polarised): 23 s on 16 vCPUs (Intel Xeon)."]}}